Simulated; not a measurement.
{"formula": "Li5NCl2", "space_group": "R-3m", "property": "orbital make-up of the electronic states", "method": {"name": "r²SCAN, with Löwdin's projections of the states", "program": "our DFT code", "known_error": "In our tests on 61 crystals, our DFT code and VASP agreed within 0.05 eV on a centre and 1 point on a share nine times in ten, but another choice of orbitals often changes a share by 10 to 60% of itself, and typically moves a centre by 0.1 eV, or by 0.3 for an early metal's d and 0.7 for a metal's p."}, "notes": ["Our DFT code projects the states on free atoms' orbitals, made orthogonal by Löwdin's method, and our own script averages over energy, so counts and shares are approximate.", "A shell's centre is the mean energy of the middle 80% of its filled states, over all its element's atoms, and its marks are the means around their 10% and 90% points. Its count includes its share of the bonds, so a formally empty shell has one too.", "What a shell has below the lowest energy that is counted, as in the 2s bands of N, O and F, is left out, so its count can be short.", "Energies are from the valence-band top, and states are counted down to −12 eV. A shell may have gaps between its marks, so its centre is a mean and needn't be a level. Weight in a distant band can pull a mark far out, and the centre too.", "The shares of the highest filled and the lowest empty state are means over any states that are degenerate with them. Those within 0.3 eV can differ, since a flatter band nearby can outweigh that state.", "The remaining notes are on the crystal's structure and ground state.", "The gap in r²SCAN is typically 20 to 30% too narrow, by our tests."], "caution": "Some of these results are doubtful; see the notes after them.", "values": {"filled_shells": {"N 2p": {"electrons_per_atom": 5.0, "centre_eV": -1.05, "lower_mark_eV": -1.7, "upper_mark_eV": -0.5}, "Cl 3p": {"electrons_per_atom": 5.7, "centre_eV": -5.5, "lower_mark_eV": -6.6, "upper_mark_eV": -4.7}}, "shares_within_0.3_eV_of_the_valence_band_top_percent": {"N 2p": 94, "the rest": 6}, "shares_within_0.3_eV_of_the_conduction_band_bottom_percent": {"N 2p": 2, "Cl 3p": 1, "the rest": 98}, "shares_of_the_highest_filled_state_percent": {"N 2p": 96, "the rest": 4}, "shares_of_the_lowest_empty_state_percent": {"the rest": 100}}, "structure": {"cell": {"a": 3.623, "c": 28.568}, "sites": [["Li", "3a", 0, 0, 0], ["Li", "6c", 0, 0, 0.1741], ["Li", "6c", 0, 0, 0.4333], ["N", "3b", 0, 0, 0.5], ["Cl", "6c", 0, 0, 0.2817]], "relaxed_in": "r²SCAN", "starting_structure": "a calculated one from the Materials Project"}, "ground_state": {"method": "r²SCAN", "program": "our DFT code", "energy_above_hull_meV_per_atom": 0, "magnetic_order": "none"}, "notes_on_the_results": {"notes": ["The rest of the states lies in shells that aren't named, such as most elements' outer s, or in no orbital, as between the atoms. At the conduction-band bottom it is so large that the named shells are a poor description. Most metals' empty p shells aren't projected on, so their neighbours' counts and shares take in part of that weight."]}, "run_times": {"this_property": ["Our DFT code, r²SCAN single point with density of states (8 atoms, 8×8×8 k-mesh, 18×18×18 k-mesh for the density of states): 9 s on 16 vCPUs (AMD EPYC)."]}}